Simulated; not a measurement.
{"formula": "CuRhO2", "space_group": "R-3m", "property": "point defect", "of": {"defect": "N on O's site"}, "method": {"name": "HSE06 supercell at one k-point, with the atoms held where r²SCAN left them after a search in PBEsol, and corrected for its size", "program": "VASP 6.6.1, with our DFT code for the band gap and the permittivities, and pydefect 0.10.1 for the correction"}, "notes": ["Charges from +1 to −1 were calculated, in a supercell of 72 atoms whose images lie 9.6 Å apart. There, at one mean-value k-point, away from Γ, VASP relaxed eight defect structures with PBEsol, and then, with r²SCAN, the best at each charge that the defect held. A relaxation stops, often at its first step in the second functional, once it is predicted to gain under 4 meV more in the first or 8 meV in the second, and that gain is counted. One that runs out of steps may have up to 50 meV left. The size correction (after Kumagai and Oba) uses a static permittivity of 9.2 to 12.3 by axis.", "Only the nearest neighbours are listed, so longer bonds may be left out.", "The remaining notes are on the crystal's structure and ground state.", "r²SCAN puts Cu's and Ag's filled d levels too high, so such a compound's gap is typically 0.8 to 1.5 eV too narrow, and can close."], "values": {"host_band_gap_eV": 2.25, "stable_charges": [0, -1], "transition_levels": [{"charges": "0/-1", "above_valence_band_eV": 0.68, "below_conduction_band_eV": 1.57}]}, "structure": {"cell": {"a": 3.085, "c": 17.024}, "sites": [["Cu", "3a", 0, 0, 0], ["Rh", "3b", 0, 0, 0.5], ["O", "6c", 0, 0, 0.1072]], "relaxed_in": "r²SCAN", "starting_structure": "a measured one from the Crystallography Open Database"}, "ground_state": {"method": "r²SCAN", "program": "our DFT code", "energy_above_hull_meV_per_atom": 0, "magnetic_order": "none"}, "notes_on_the_results": {"notes": ["VASP then ran HSE06 on three of the defect's structures and on the perfect cell, with the atoms held. Those are the states that were stable in r²SCAN or might become so, and the hybrid hasn't tested any other charge. The valence-band top is the perfect cell's highest level, moved by r²SCAN's step from its k-point to the true top, and the gap of 2.3 eV is HSE06's by our DFT code.", "As the Fermi level rises through the gap, the defect's charge goes from 0 to −1. (0/−1) lies 0.68 eV above the valence-band top and 1.57 eV below the conduction-band bottom. No positive state was found to be stable in the gap (though the crossing (+1/0) lies only 0.14 eV inside the valence band).", "Counting from the valence-band top, the study from r²SCAN's energies, in the same gap, has (0/−1) at 1.08 eV.", "At a charge of −1, it has 1 Cu at 1.81 Å and 3 Rh at 1.99 Å, where O had 1 Cu at 1.83 Å and 3 Rh at 2.05 Å. At a charge of 0, with one unpaired electron and 75% of the atoms' spin on one Cu, one N and three Rh, it has 1 Cu at 1.83 Å and 3 Rh at 1.97 Å, where O had 1 Cu at 1.83 Å and 3 Rh at 2.05 Å."], "on_the_method": {"known_error": "Only two deep acceptors' levels were checked, which were 0.06 and 0.13 eV deeper than measured."}}, "run_times": {"this_property": ["Our DFT code, r²SCAN single point (4 atoms, 256 k-points): 4 s on 4 vCPUs (AMD EPYC).", "Our DFT code, HSE06 single point with band energies (4 atoms, 432 k-points, bands at 4 k-points): 44 s on 16 vCPUs (AMD EPYC).", "Our DFT code, r²SCAN single point with band energies (4 atoms, 400 k-points, bands at 4 k-points): 6 s on 4 vCPUs (AMD EPYC).", "Our DFT code, r²SCAN DFPT Γ-point phonons, permittivity and Born charges with their ground state (4 atoms, 500 k-points, further k-points of its own for the field's response): 29 s on 4 vCPUs (Intel Xeon Platinum 8488C).", "pydefect, finite-size charge corrections, 16 runs: 2 to 3 s each on 4 vCPUs (AMD EPYC), summing to 35 s.", "Its runs, timed or not, include those on the perfect crystal, and the semilocal search for the defect's structures."]}}